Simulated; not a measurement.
{"formula": "CuCdCl4", "space_group": "C2/c", "property": "orbital make-up of the electronic states", "method": {"name": "r²SCAN+U+rVV10 (U = 3 eV on Cu), with Löwdin's projections of the states", "program": "our DFT code", "known_error": "In our tests on eleven compounds of Cr to Ni, VASP's U, which acts on other orbitals than our DFT code's, gave the d states 1 to 9 points more of the valence edge, in one made the lowest empty state another band's, and moved the d states' centre up by up to 0.4 eV and the anion's p down by up to 0.6 in the five where those were compared, while another choice of orbitals often changes a share by 10 to 60% of itself."}, "notes": ["Our DFT code projects the states on free atoms' orbitals, made orthogonal by Löwdin's method, and our own script averages over energy, so counts and shares are approximate.", "A shell's centre is the mean energy of the middle 80% of its filled states, over all its element's atoms, and its marks are the means around their 10% and 90% points. Its count includes its share of the bonds, so a formally empty shell has one too.", "In our tests against measurement (in arXiv:1505.05245 and arXiv:2007.11150), r²SCAN put the d states of Zn and Cd 1.6 to 3.2 eV too high.", "Energies are from the valence-band top, and states are counted down to −12 eV, or −17 for Cd 4d and Cl 3p. A shell may have gaps between its marks, so its centre is a mean and needn't be a level. Weight in a distant band can pull a mark far out, and the centre too.", "The U lowers the filled states of the shell that it acts on and raises the empty ones, so these figures depend on its size.", "The shares of the highest filled and the lowest empty state are means over any states that are degenerate with them. Those within 0.3 eV can differ, since a flatter band nearby can outweigh that state.", "The rest of the states lies in shells that aren't named, such as most elements' outer s, or in no orbital, as between the atoms. Most metals' empty p shells aren't projected on, so their neighbours' counts and shares take in part of that weight.", "The remaining notes are on the crystal's structure and ground state.", "In our tests on five chlorides and bromides, the gap in r²SCAN with a U was up to 1.5 eV too narrow.", "r²SCAN+U+rVV10 can choose the wrong magnetic order, or give one to a crystal that really has none."], "caution": "The crystal's structure or ground state is in some doubt; see the notes after the results.", "structure": {"cell": {"a": 15.305, "b": 3.785, "c": 12.596, "beta": 131.66}, "sites": [["Cu", "4a", 0, 0, 0], ["Cd", "4e", 0, 0.4846, 0.25], ["Cl", "8f", 0.1206, 0.0232, 0.9469], ["Cl", "8f", 0.1211, 0.3996, 0.1783]], "relaxed_in": "r²SCAN+U+rVV10 (U = 3 eV on Cu)", "starting_structure": "a calculated one from the Alexandria database"}, "values": {"filled_shells": {"Cu 3d": {"electrons_per_atom": 9.3, "centre_eV": -3.22, "lower_mark_eV": -4.7, "upper_mark_eV": -1.5}, "Cd 4d": {"electrons_per_atom": 10.0, "centre_eV": -6.79, "lower_mark_eV": -7.0, "upper_mark_eV": -6.1}, "Cl 3p": {"electrons_per_atom": 5.6, "centre_eV": -1.87, "lower_mark_eV": -4.0, "upper_mark_eV": -0.4}}, "shares_within_0.3_eV_of_the_valence_band_top_percent": {"Cl 3p": 86, "Cu 3d": 11, "Cd 4d": 2, "the rest": 1}, "shares_within_0.3_eV_of_the_conduction_band_bottom_percent": {"Cu 3d": 54, "Cl 3p": 43, "the rest": 2}, "shares_of_the_highest_filled_state_percent": {"Cl 3p": 86, "Cu 3d": 11, "Cd 4d": 2, "the rest": 1}, "shares_of_the_lowest_empty_state_percent": {"Cu 3d": 55, "Cl 3p": 43, "the rest": 3}}, "ground_state": {"method": "r²SCAN+U+rVV10", "program": "our DFT code", "energy_above_hull_meV_per_atom": 25, "magnetic_order": "antiferromagnetic"}, "notes_on_the_results": {"notes": ["The remaining notes are on the crystal's structure and ground state.", "The electrons with a U may settle in several states, and this is the lowest that a search found in this cell."]}, "run_times": {"this_property": ["Our DFT code, r²SCAN+U+rVV10 single point with density of states (24 atoms, 63 k-points, 375-point k-mesh for the density of states, spin-polarised): 52 s on 16 vCPUs (AMD EPYC)."]}}